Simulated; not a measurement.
{"formula": "CdInPSe", "space_group": "R3m", "property": "point defect", "of": {"defect": "P on Se's site"}, "method": {"name": "DD-RSH-CAM supercell at one k-point, with the atoms held where r²SCAN+rVV10 left them after a search in PBEsol, and corrected for its size", "program": "VASP 6.6.1, with our DFT code for the band gap and the permittivities, and pydefect 0.10.1 for the correction"}, "notes": ["Charges from +1 to −1 were calculated, in a supercell of 48 atoms whose images lie 11.2 Å apart. There, at one mean-value k-point, away from Γ, VASP relaxed ten defect structures with PBEsol, and then, with r²SCAN+rVV10, the best at each charge that the defect held. A relaxation stops, often at its first step in the second functional, once it is predicted to gain under 4 meV more in the first or 8 meV in the second, and that gain is counted. One that runs out of steps may have up to 50 meV left. The size correction (after Kumagai and Oba) uses a static permittivity of 11.3 to 11.4 by axis."], "caution": "Some of these results are doubtful; see the notes after them.", "values": {"stable_charges": null, "transition_levels": null}, "structure": {"cell": {"a": 4.211, "c": 20.953}, "sites": [["Cd", "3a", 0, 0, 0], ["In", "3a", 0, 0, 0.4903], ["P", "3a", 0, 0, 0.1207], ["Se", "3a", 0, 0, 0.6165]], "relaxed_in": "r²SCAN+rVV10", "starting_structure": "a calculated one, made by putting other elements into a structure from the Materials Project or the Crystallography Open Database and relaxing it with the learned potential PET-OMat"}, "ground_state": {"method": "r²SCAN+rVV10", "program": "our DFT code", "energy_above_hull_meV_per_atom": 18, "magnetic_order": "none"}, "notes_on_the_results": {"notes": ["VASP then ran DD-RSH-CAM on three of the defect's structures and on the perfect cell, with the atoms held. Those are the states that were stable in r²SCAN or might become so, and the hybrid hasn't tested any other charge. The valence-band top is the perfect cell's highest level, moved by r²SCAN's step from its k-point to the true top, and the gap of 1.6 eV is DD-RSH-CAM's by our DFT code. DD-RSH-CAM's share of exact exchange falls from 100% at short range to 12% at long range, which is the inverse of the crystal's electronic permittivity, and is half way between at 0.4 Å.", "Its levels in DD-RSH-CAM aren't settled, since at a charge of 0 a carrier has a wide orbital, which in so small a cell gains up to 0.2 eV too much by exchange with itself.", "Counting from the valence-band top, the study from r²SCAN+rVV10's energies, in HSE06's gap of 1.4 eV, has (0/−1) shallow, about 0.046 eV from the valence-band top by a hydrogen-like model.", "These further numbers aren't settled. By DD-RSH-CAM's own states, at +1, 0 and −1, (+1/0) lies 0.07 eV above the valence-band top, and (0/−1) lies 0.42 eV above the valence-band top. The energy of so spread a hole depends on the cell. At its one k-point, the perfect crystal's highest filled level lies 0.13 eV below the valence-band top, and the hole gains up to 0.21 eV by exchange with itself.", "The remaining notes are on the crystal's structure and ground state.", "At its size, the gap in r²SCAN+rVV10 is typically 20 to 40% too narrow, by our tests, and can be under half the real one."], "on_the_method": {"known_error": "This sort of defect wasn't checked systematically, but donors' levels deeper than 0.1 eV were 0.4 eV from measured ones on average, and anion vacancies' 0.2 eV."}}, "run_times": {"this_property": ["Our DFT code, r²SCAN DFPT permittivity and Born charges with their ground state (4 atoms, 242 k-points, 1,323-point k-mesh for the density and further k-points of its own for the field's response): 1.7 min on 4 vCPUs (AMD EPYC).", "Our DFT code, RPA@r²SCAN dielectric matrix at one q-point with its ground state (4 atoms, 4 k-points, 963 empty bands, 150 eV screening cutoff): 8 s on 16 vCPUs (AMD EPYC).", "Our DFT code, DD-RSH-CAM single point (4 atoms, 196 k-points): 35 s on 16 vCPUs (AMD EPYC).", "Our DFT code, DD-RSH-CAM's screened stand-in single point with band energies (4 atoms, 196 k-points, bands at 1 k-point): 43 s on 16 vCPUs (AMD EPYC).", "Our DFT code, r²SCAN single point, 2 runs (4 atoms): 6 s (108 k-points) and 8 s (392 k-points) on 4 vCPUs (AMD EPYC).", "Our DFT code, r²SCAN single point with band energies, 5 runs (4 atoms): from 7 s (242 k-points, bands at 12 k-points) to 17 s (242 k-points, bands at 150 k-points) on 4 vCPUs (AMD EPYC), summing to 50 s.", "Our DFT code, HSE06 single point with band energies (4 atoms, 196 k-points, bands at 1 k-point): 36 s on 16 vCPUs (AMD EPYC).", "Our DFT code, r²SCAN DFPT Γ-point phonons, permittivity and Born charges with their ground state (4 atoms, 242 k-points, 1,323-point k-mesh for the density and further k-points of its own for the field's response): 41 s on 16 vCPUs (AMD EPYC).", "pydefect, finite-size charge corrections, 11 runs: 2 to 3 s each on 4 vCPUs, summing to 29 s.", "Its runs, timed or not, include those on the perfect crystal, and the semilocal search for the defect's structures."]}}